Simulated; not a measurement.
{"formula": "EuRuO4", "space_group": "Pbcn", "property": "Mössbauer parameters", "of": {"nucleus": "99Ru"}, "method": {"name": "r²SCAN", "program": "dft", "known_error": "In our tests its isomer shifts missed 11 measured ones by 0.06 mm/s on average, of a range of 1.9."}, "notes": ["The parameters are for atoms at rest. Velocities are for the γ ray of 89.4 keV. The coupling is eQVzz, for the excited level's tabulated quadrupole moment Q of +231 mb (Stone, IAEA, INDC(NDS)-0833, 2021).", "The hyperfine field rests on the calculated magnetic order, leaves out its orbital and dipolar parts, which can be as large, and isn't given as a value. In our tests on two oxides, with parallel spins, it was 0.9 and 2.9 times the measured one.", "The isomer shift is against Ru metal, from the density at the nucleus by a straight line that is fitted to the measured shifts of 11 sites. Four of those are complex ions, which we calculated in salts of our own choice. We haven't compared this nucleus's calculated couplings with measured ones.", "Spin–orbit coupling is left out, which can move the gradients at and beside Eu. In our tests it moved some heavy elements' by next to nothing, and Bi's in Bi₂Se₃ by over half.", "The gradients are those of the magnetic state, whose order, uneven filling of the orbitals or slight distortion can give a site a gradient or an asymmetry that the structure's symmetry forbids.", "The gradient at Ru depends on how its open d shell is filled, which spin–orbit coupling, left out here, can change. In our tests on four salts of Fe with nearly degenerate d orbitals, the splittings were mostly 1.6 to 3 times too large.", "The remaining notes are on the crystal's structure and ground state.", "r²SCAN puts Eu's filled 4f levels too high, which narrows the gap of a compound of divalent Eu or closes it, and its volume can be 5% too small. It also binds trivalent Eu too weakly, by about 0.6 eV for each Eu atom beyond its usual error, in our test against measurement.", "Beside the open 4f shell of trivalent Ce, Eu or Yb, the gap in r²SCAN usually opens at the 4f levels, and was 4 to 8 times too narrow in our tests on five oxides.", "r²SCAN can choose the wrong magnetic order, or give one to a crystal that really has none."], "caution": "The crystal's structure or ground state is in some doubt; see the notes after the results.", "values": {"sites": {"Ru": {"isomer_shift_mm_per_s": 0.09, "quadrupole_coupling_mm_per_s": 0.05, "Vzz_1e21_V_per_m2": 0.65, "asymmetry": 0.19, "Vzz_axis": "at 46° to its shortest bond (to O)", "contact_hyperfine_field_T": null}}}, "structure": {"cell": {"a": 5.184, "b": 12.388, "c": 5.055}, "sites": [["Eu", "4c", 0, 0.1645, 0.25], ["Ru", "4c", 0, 0.4293, 0.25], ["O", "8d", 0.2046, 0.4548, 0.564], ["O", "8d", 0.218, 0.3216, 0.1132]], "relaxed_in": "r²SCAN", "starting_structure": "a guess, made by putting other elements into another crystal's structure, and relaxing or resizing it with learned potentials"}, "ground_state": {"method": "r²SCAN", "program": "dft", "energy_above_hull_meV_per_atom": 0, "magnetic_order": "antiferromagnetic"}, "notes_on_the_results": {"notes": ["At Ru the calculation gives a contact hyperfine field of size 50.7 T.", "By Löwdin's projections, Ru's d orbitals hold 5.96 electrons, and dxy + dx²−y² − (dxz + dyz)/2 − dz² is 0.00, with z along the axis of Vzz. These counts move charge from anions to cations, so they compare only between sites with like neighbours, and to about 0.03 electron. A positive imbalance makes Vzz more positive, but uneven p orbitals, which aren't counted, often outweigh it.", "The remaining notes are on the crystal's structure and ground state.", "Its Eu has a moment of about 6 μB, which marks it as trivalent, or nearly so. The real trivalent ion has no moment in its ground state, since its orbital moment, which is left out here, cancels its spin. r²SCAN also puts its one empty majority-spin 4f level at or just above the Fermi level, which closes any real gap or makes it far too narrow.", "The ground state leaves out spin–orbit coupling, which is strong on Ru, and can change or remove the moments, and with them the order and any gap."]}, "run_times": {"this_property": ["r²SCAN single point with electric field gradients (24 atoms, 150 k-points, spin-polarised): 2.3 min on 16 vCPUs (Intel Xeon).", "r²SCAN single point (24 atoms, 150 k-points, spin-polarised): 2.3 min on 16 vCPUs (Intel Xeon).", "Together these used 74 vCPU-minutes."]}}